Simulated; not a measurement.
{"formula": "BaRhSn2Ge", "space_group": "I4mm", "property": "optical response and colour of a metal", "method": {"name": "r²SCAN", "program": "dft", "known_error": "In our tests on 21 metals, its reflectance near 633 nm missed the measured one by 4 percentage points in the median, but by 19 to 28 in copper, TiN and AuAl₂, and in an earlier test by 38 in VN."}, "notes": ["The spectrum is that of independent particles, without local fields or spin–orbit coupling. The free electrons' damping isn't calculated, but taken as 0.1 eV. The transitions between bands are smeared by 0.1 eV, and their lifetimes, which would smooth peaks and dips, are left out.", "A reflectance is a flat surface's at normal incidence, and the colour is that of its mirror reflection in daylight. They and ε are means over polarisations. The film is free-standing and has that mean ε, and the sunlight is AM1.5G. The sphere is far smaller than the wavelength, and a value for a range is a mean over photon energy.", "The lowest plasmon is taken as the first energy at which ε₁ rises through zero with an ε₂ under 2, or under 5 if that zero is sharp. The strongest peak of energy loss can lie far higher. Over 8 eV ε₁ often grazes zero, so the plasmon can be many eV wide, and another zero could have counted. Its energy hasn't been tested against measurement."], "values": {"unscreened_plasma_energy_of_free_electrons_eV": 3.75, "least_unscreened_plasma_energy_over_polarisations_eV": 3.53, "polarisation_of_plasmon_and_onset": "along c", "lowest_plasmon_eV": 12.83, "interband_onset_eV": null, "reflectance_percent": {"450 nm": 51, "550 nm": 48, "633 nm": 51, "650 nm": 52}, "permittivity_at_633_nm": {"ε1": 0.07, "ε2": 15}, "interband_ε2": {"0.5 eV": 44, "0.75 eV": 50, "1 eV": 39, "1.25 eV": 36, "1.5 eV": 21, "2 eV": 15, "3 eV": 13, "5 eV": 7.5}, "colour_CIELAB": {"L*": 75, "a*": 2, "b*": -2, "C*": 2}, "sunlight_absorbed_by_an_opaque_piece_percent": 42, "daylight_through_a_10_nm_film_percent": 28, "width_of_hyperbolic_range_eV": 0.0, "absorption_of_a_small_sphere_in_water_um2_per_um3": {"400 to 700 nm": 17, "700 to 1350 nm": 5.6}, "mean_interband_ε2_from_800_to_2500_nm": 38}, "structure": {"cell": {"a": 4.757, "c": 10.943}, "sites": [["Ba", "2a", 0, 0, 0], ["Rh", "2a", 0, 0, 0.3519], ["Sn", "4b", 0, 0.5, 0.2444], ["Ge", "2a", 0, 0, 0.5725]], "relaxed_in": "r²SCAN", "starting_structure": "a calculated one from the Open Quantum Materials Database"}, "ground_state": {"method": "r²SCAN", "program": "dft", "energy_above_hull_meV_per_atom": 10, "magnetic_order": "none"}, "notes_on_the_results": {"notes": ["The free electrons' plasma energy is 3.75 eV (3.5 across c and 4.2 along c). The plasmon is given for light polarised along c, where the crystal conducts best. That polarisation's ε₁ first rises through zero at 1.56 eV, but with an ε₂ of 17 that is too damped to count as a plasmon. The lowest zero that is sharp, or has little loss, is the plasmon at 12.83 eV.", "For light polarised along c, the ε₂ of the transitions between bands is already over 1 at 0.3 eV, the lowest energy that is looked at, so no onset is given. A clear window, in which it stays under 1 just above the plasmon, is looked for only where the plasmon lies under 5 eV.", "At 633 nm, by axis, ε is −2.9 + 12i across c and 6.1 + 20i along c.", "The absorption of a small sphere of it in water has no strong, clear peak between 0.5 and 5 eV, but rises to 66 μm² per μm³ by 5 eV. The sphere's plasmon needs ε₁ near −3.5 and a small ε₂.", "From 1.57 eV to 2.16 eV, ε₁ is negative for one polarisation and positive for another, and that is the widest of several such stretches. But to count as hyperbolic it has to be larger in size than ε₂ in both, and no such range is 0.05 eV wide. Within that stretch it comes nearest at 1.80 eV, where ε is −6.1 + 13i across c and 6.7 + 17i along c."]}, "run_times": {"this_property": ["r²SCAN single point with independent-particle optics (5 atoms, 512 k-points, 45 empty bands, k·p interpolation between the k-points): 14 min on 4 vCPUs (AMD EPYC)."]}}